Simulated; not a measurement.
{"formula": "W2Ir9Pt", "space_group": "P4/mmm", "property": "optical response and colour of a metal", "method": {"name": "r²SCAN", "program": "dft", "known_error": "In our tests on 21 metals, its reflectance near 633 nm missed the measured one by 4 percentage points in the median, but by 19 to 28 in copper, TiN and AuAl₂, and in an earlier test by 38 in VN."}, "notes": ["The spectrum is that of independent particles, without local fields or spin–orbit coupling. The free electrons' damping isn't calculated, but taken as 0.1 eV. The transitions between bands are smeared by 0.1 eV, and their lifetimes, which would smooth peaks and dips, are left out.", "A reflectance is a flat surface's at normal incidence, and the colour is that of its mirror reflection in daylight. They and ε are means over polarisations. The film is free-standing and has that mean ε, and the sunlight is AM1.5G. The sphere is far smaller than the wavelength, and a value for a range is a mean over photon energy.", "The lowest plasmon is taken as the first energy at which ε₁ rises through zero with an ε₂ under 2, or under 5 if that zero is sharp."], "structure": {"cell": {"a": 3.874, "c": 11.596}, "sites": [["W", "2g", 0, 0, 0.3279], ["Ir", "1c", 0.5, 0.5, 0], ["Ir", "2e", 0, 0.5, 0.5], ["Ir", "2h", 0.5, 0.5, 0.3352], ["Ir", "4i", 0, 0.5, 0.1731], ["Pt", "1a", 0, 0, 0]], "relaxed_in": "r²SCAN", "starting_structure": "a calculated one from the Alexandria database"}, "values": {"unscreened_plasma_energy_of_free_electrons_eV": 5.44, "least_unscreened_plasma_energy_over_polarisations_eV": 3.89, "polarisation_of_plasmon_and_onset": "across c", "lowest_plasmon_eV": null, "interband_onset_eV": null, "reflectance_percent": {"450 nm": 66, "550 nm": 69, "633 nm": 68, "650 nm": 68}, "permittivity_at_633_nm": {"ε1": -5.1, "ε2": 48}, "interband_ε2": {"0.5 eV": 110, "0.75 eV": 67, "1 eV": 66, "1.25 eV": 61, "1.5 eV": 55, "2 eV": 47, "3 eV": 27, "5 eV": 10}, "plasmonic_quality_−ε1/ε2_at_633_nm": 0.11, "colour_CIELAB": {"L*": 86, "a*": -1, "b*": 2, "C*": 2}, "sunlight_absorbed_by_an_opaque_piece_percent": 30, "daylight_through_a_10_nm_film_percent": 8, "width_of_hyperbolic_range_eV": 0.0, "absorption_of_a_small_sphere_in_water_um2_per_um3": {"400 to 700 nm": 7.4, "700 to 1350 nm": 2.5}, "mean_interband_ε2_from_800_to_2500_nm": 68}, "ground_state": {"method": "r²SCAN", "program": "dft", "energy_above_hull_meV_per_atom": 20, "magnetic_order": "none"}, "notes_on_the_results": {"notes": ["The free electrons' plasma energy is 5.44 eV (6.1 across c and 3.9 along c). The plasmon is given for light polarised across c, where the crystal conducts best. That polarisation's ε₁ first rises through zero at 8.64 eV, but with an ε₂ of 3.5 that is too damped to count as a plasmon. With such a loss a zero counts only if its width is under a fifth of its energy, and this one's width is 3.21 eV. That polarisation has no plasmon up to 24 eV.", "For light polarised across c, the ε₂ of the transitions between bands is already over 1 at 0.3 eV, the lowest energy that is looked at, so no onset is given.", "At 633 nm, depending on the polarisation, it reflects 67% across c and 71% along c, a contrast of 4 points.", "The absorption of a small sphere of it in water has no strong, clear peak between 0.5 and 5 eV, but rises to 40 μm² per μm³ by 5 eV. The sphere's plasmon needs ε₁ near −3.5 and a small ε₂.", "From 0.63 eV to 1.77 eV, ε₁ is negative for one polarisation and positive for another. But to count as hyperbolic it has to be larger in size than ε₂ in both, and no such range is 0.05 eV wide. Within that stretch it comes nearest at 0.88 eV, where ε is −26 + 62i across c and 30 + 79i along c."]}, "run_times": {"this_property": ["r²SCAN single point with independent-particle optics (12 atoms, 384 k-points, 192-point k-mesh for the optics, 217 bands, k·p interpolation between the k-points): 5.6 min on 4 vCPUs (Intel Xeon)."]}}